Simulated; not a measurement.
{"formula": "HoPO4", "space_group": "I4_1/amd", "property": "relaxed structure and ground state", "method": {"name": "optB86b-vdW", "program": "VASP 6.6.1", "in_general": "The crystal is relaxed with density functional theory in VASP, a plane-wave PAW code, using optB86b-vdW, a nonlocal van der Waals functional, with spin. DFT starts from a learned potential's guess (PET-MAD or PET-OMat) where that lies near the starting structure, and from the starting structure too where the guess goes far. A few collinear magnetic orders are tried wherever a moment survives, and the relaxation keeps the starting symmetry unless such an order lowers it. All this is at 0 K, for perfectly ordered crystals, without zero-point energy, spin–orbit coupling or a Hubbard U. VASP gives the energies, forces and stresses, and our own optimiser moves the atoms and the cell, with the stress corrected for the finite cutoff.", "caveats": ["Holding 4f in the core can leave false steps in formation energy against La and Lu, which keep it in the valence. We haven't measured them in optB86b-vdW. A frozen 4f shell overstates the lanthanides' contraction. In our r²SCAN tests against measured cells, insulators' volumes were typically 2% too large with Pr or Nd and 1 to 2% too small with Dy to Tm, against 0.5% too large with Y, La or Lu.", "Our PAW files hold the 4f electrons of Ho in the core, as those of a trivalent ion, so its 4f moments and levels are left out unless a method treats that shell by name."]}, "notes": ["Ho is calculated as trivalent, with its 4f electrons held in the core, so their moment and levels are left out.", "Holding 4f in the core can leave false steps in formation energy against La and Lu, which keep it in the valence. We haven't measured them in optB86b-vdW. A frozen 4f shell overstates the lanthanides' contraction. In our r²SCAN tests against measured cells, insulators' volumes were typically 2% too large with Pr or Nd and 1 to 2% too small with Dy to Tm, against 0.5% too large with Y, La or Lu."], "values": {"volume_Å3_per_atom": 11.86, "density_g_per_cm3": 6.07, "formation_energy_eV_per_atom": -3.199, "band_gap_eV": 6.06, "least_direct_gap_eV": 6.06, "magnetic_order_without_4f_moments": "none"}, "structure": {"origin_choice": 2, "cell": {"a": 6.875, "c": 6.022}, "sites": [["Ho", "4a", 0, 0.75, 0.125], ["P", "4b", 0, 0.25, 0.375], ["O", "16h", 0, 0.0738, 0.2139]], "relaxed_in": "optB86b-vdW", "starting_structure": "a measured one from the Crystallography Open Database", "before_relaxation": {"space_group": "I4_1/amd", "origin_choice": 2, "cell": {"a": 6.877, "c": 6.018}, "sites": [["Ho", "4a", 0, 0.75, 0.125], ["P", "4b", 0, 0.25, 0.375], ["O", "16h", 0, 0.0757, 0.2165]]}}, "measured": ["Measured at an unlisted temperature: a = 6.877 Å and c = 6.018 Å (Ni et al., American Mineralogist 80, 21, 1995; COD 9001657). The relaxed volume is the same. In the measured cell, the relaxed fractional coordinates put every atom within 0.02 Å of its measured place."], "notes_on_the_results": {"notes": ["Relaxed HoPO₄: space group I4_1/amd, 12 atoms in the primitive cell, 11.86 Å³ per atom, 6.07 g/cm³", "Neighbours: Ho has 8 O (4 at 2.29 and 4 at 2.37 Å) [distorted HoO₈ triangular dodecahedron]. P has 4 O at 1.55 Å. O has 1 P at 1.55 Å and 2 Ho at 2.29 and 2.37 Å. The shortest Ho–Ho distance is 3.75 Å.", "Formation energy: −3.199 eV per atom, from hcp Ho (space group P6_3/mmc), black P (space group Cmce; measured enthalpies start from red P or else from white P, which lies higher) and O₂ molecules.", "Magnetism: no moments survive from a start with parallel spins. Ho's 4f moment is left out, since its 4f electrons are held in the core.", "Band gap (optB86b-vdW): 6.06 eV, direct, at Γ."]}, "run_times": {"this_calculation": ["VASP, optB86b-vdW single point, 2 runs (12 atoms): 44 s (32 k-points, spin-polarised, light settings) and 52 s (144 k-points) on 16 vCPUs (AMD EPYC).", "The learned potential PET-OMat, finite-difference Hessian to precondition DFT's relaxation (12 atoms): 11 s on 4 vCPUs (AMD EPYC).", "VASP, optB86b-vdW relaxation (12 atoms, 32 k-points, 3 steps): 89 s on 16 vCPUs (Intel Xeon).", "VASP, optB86b-vdW single point with band energies (12 atoms, 4×4×4 k-mesh, bands at 86 k-points): 84 s on 16 vCPUs (AMD EPYC).", "Together these used 72 vCPU-minutes."]}}